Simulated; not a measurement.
{"reaction": "[SiO₂(C₂H₃O₂)(OH)]²⁻ + C₂H₄O₂ + H₂O ⇌ [Si(C₂H₃O₂)₂(OH)₄]²⁻", "what": "Exchange of hydroxide, oxide or water for C₂H₄O₂, to give Si(IV) with 2 × acetate, at a net charge of −2", "ligand": {"name": "acetate", "as_a_neutral_molecule": "C₂H₄O₂", "SMILES_without_its_movable_protons,_and_with_its_donors_numbered": "[O-:1]C(C)=[O:2]"}, "about": "An equilibrium in water at 25 °C and infinite dilution, of the sort that decides what wet etches, cleans and polishes dissolve and keep in solution. A complex here has one central atom, and is given in its lowest form found, with whatever number of bound waters that has. Ions and ligands are crossed to fill series, so many of these species would really precipitate, polymerise or react further, or form too slowly to be seen, and none of that is considered.", "series": ["Exchange of hydroxide, oxide or water for C₂H₄O₂, to give M(IV) with 2 × acetate, at a net charge of −2", "Exchange of hydroxide, oxide or water for L, with a charge of 0, to give Si(IV) with 2 × L, at a net charge of −2", "Exchange of hydroxide, oxide or water for C₂H₄O₂, to give Si(IV) with n × acetate, at a net charge of −2", "Exchange of hydroxide, oxide or water for C₂H₄O₂, to give Si(IV) with 2 × acetate, at a net charge of q"], "method": {"solvent": "There are two models of the water, both inside a continuum. The fuller one gives each solute 12 explicit outer waters, beyond any that are bound to its centre. The other has no outer waters. The continuum has no hydrogen bonds, and hydrates small or highly charged ions too weakly, so without outer waters a reaction that neutralises charge is often too favourable by many powers of ten.", "structures": "The learned potential OrbMol-v2, with a cheap continuum and corrections from DFT, searched the number of bound waters, the donors, the protons' places, the shape and the conformation. The lowest forms were then relaxed in B3LYP-D4 by PySCF, in C-PCM water with SMD's radii, with def2-SVP on H to F, def2-TZVP on heavier atoms (less the main groups' f functions), and diffuse functions on N, chalcogens and halogens. They were ranked by their free energy in ωB97M-V, the main method, less 8 kJ/mol for each bound water, which is our estimate of its gain from outer waters. The lowest was given outer waters, as were any close second and any likely form with one or two more bound waters, which may last only among outer ones. The lowest of those was then taken, by that method and the potential's vibrations, or by DFT's own where those were in doubt. It's used in every method. The model with no outer waters uses the form from which that cluster was begun, which needn't be its own lowest. Except under its clusters, a species is described below as it is with no outer waters.", "outer_waters": "The learned potential searched about 250 arrangements of the outer waters on that form, and B3LYP-D4 relaxed the whole of the likeliest cluster in which the solute keeps its protons and ligands. Its vibrations are from one-sided differences of DFT's forces, less the potential's estimate of their anharmonic error. A solute X has the chemical potential of X(H₂O)₁₂, less that of (H₂O)₁₂ at a twelfth of the liquid's concentration. One minimum so stands for the liquid's many arrangements. Bound waters may come off as it relaxes, which leaves more than 12 outer ones, and those further ones are subtracted at water's own chemical potential. The solute's conformation isn't searched again among the waters, so it may keep an inner hydrogen bond that they would really open. A free ligand, or an ion with only water's ligands, usually has the mean of two or three independent searches. Any CCSD(T) value with outer waters is ωB97M-V's, plus what CCSD(T) changes in the reaction without them, in which each proton is for this counted as H₃O⁺ less H₂O. There is none if a species has another form among the waters.", "free_energies": "All methods share the terms for nuclear motion: a rigid rotor with B3LYP-D4's unscaled harmonic vibrations, from differences of its forces, with Grimme's free-rotor entropy for modes under about 100 cm⁻¹. Small imaginary wavenumbers, which waters' nearly free turns often give, count as real. The terms include the spin's multiplicity and the symmetry number, which for a complex and its clusters is that of its donors on the nearest ideal polyhedron, halved if it's chiral and its ligand isn't. A linear complex has the whole molecule's, if that is larger. Other forms, conformers and orbital degeneracy aren't counted. Solutes are at 1 mol/L, and water is the pure liquid.", "energies": "Final energies are single points by PySCF, in the def2-TZVPD basis with density fitting, in SMD's continuum of water at 25 °C, with SMD18's radii for Br and I and at least 2 Å for each metal. Elements past Kr have def2's scalar-relativistic core potentials, and there is no other relativity, no spin–orbit coupling and no counterpoise correction. The second continuum is C-PCM, with 1.2 times the van der Waals radii (1.32 Å for H, and at least 2.4 Å for metals) and no surface tensions. The values in a vacuum are on the same structures. There most ions with two or more negative charges don't bind their last electrons, which only the basis holds in. CCSD(T) is a composite estimate of its basis limit in a vacuum, with ωB97M-V's solvation energy added: Hartree–Fock in quadruple zeta, MP2's correlation extrapolated from triple and quadruple zeta (both by PySCF), and Psi4's DLPNO-CCSD(T) less its local MP2 in triple zeta, with its normal cut-offs, but for a tight one on pairs and looser ones on triples. The bases are jun-cc-pV(n+d)Z for H, B to F and Al to Cl, cc-pwCVnZ for the d block, and aug-cc-pwCVnZ less its highest diffuse shell for the heavier p block, with core potentials from Cu on. The d block's outer cores and the heavier p block's d shells are correlated, and other cores are frozen. On 14 small reactions of ours, the local approximation was 0.014 eV (0.6% of their mean size) from canonical CCSD(T) on average, and at most 0.04 eV (3%), and bound every complex a little too weakly.", "water": "With outer waters, a water molecule's chemical potential is the step from (H₂O)₁₂ to (H₂O)₁₃, by the means of about 16 searches of each. Without them, it's that of one molecule in the continuum, at 55.34 mol/L.", "properties": "Charges, spins and Wiberg's bond orders are of ωB97M-V's orbitals in SMD, in intrinsic atomic orbitals that are built on the free atoms' Hartree–Fock orbitals. The frontier levels are that calculation's too, where the lowest empty one is often a diffuse state, and the dipole is about the centre of mass.", "tests": "Of 464 species that were searched again with twice the starts, 13 came out over 14 kJ/mol lower with outer waters, which is 2.5 powers of ten in a constant, and 13 as much higher. The largest fall was 25 kJ/mol. Of 925 searches of outer waters on ions that had several, 1 ended over 25 kJ/mol above their middle one, or the lower of two. Such a stray is left out, but wouldn't be noticed in a complex with a ligand, which nearly always has only one. In 189 reactions with no outer waters, ωB97M-V/def2-QZVPPD was 2.9 kJ/mol from the main method on average (4.2% of their free energies' mean size). In 189 reactions with no outer waters, ωB97M-V by Psi4 was 0.9 kJ/mol from the main method on average (1.3% of their free energies' mean size).", "runs": "The runs below include those on rival forms, whose warnings needn't apply to the forms that are used."}, "results": [{"model": "with 12 outer waters", "equation": "[SiO₂(C₂H₃O₂)(OH)]²⁻ + C₂H₄O₂ + H₂O ⇌ [Si(C₂H₃O₂)₂(OH)₄]²⁻", "known_error": "We found too few measured constants of this sort to check it. As a rough guide, this is the check of our binding constants. Against 553 binding constants that were measured, or follow from measured constants, ωB97M-V's values with 12 outer waters were 2.5 powers of ten off on average (50% of their mean size), with a mean error of +1.8.", "scatter": "Independent searches of one solute's outer waters scatter by about 6 kJ/mol, which here is a standard deviation of about 1.5 in the value.", "log₁₀ K of exchange": {"ωB97M-V": -1.8, "PBE0-D3(BJ)": -5.8, "r²SCAN-D4": -4.3, "CCSD(T)": -2.7}, "agreement": "The 4 methods agree in sign, and span 4.0, or 222% of ωB97M-V's value. They share the structures and the model of the water, whose errors aren't in that spread."}, {"model": "with no outer waters", "equation": "[SiO₂(C₂H₃O₂)(OH)]²⁻ + C₂H₄O₂ + H₂O ⇌ [Si(C₂H₃O₂)₂(OH)₄]²⁻", "known_error": "We found too few measured constants of this sort to check it. As a rough guide, this is the check of our binding constants. Against 553 binding constants that were measured, or follow from measured constants, ωB97M-V's values with no outer waters were 9.3 powers of ten off on average (185% of their mean size), with a mean error of +9.3.", "log₁₀ K of exchange": {"ωB97M-V": 4.3, "PBE0-D3(BJ)": 3.3, "r²SCAN-D4": 5.2, "LC-ωPBE-D3(BJ)": 3.3, "CCSD(T)": 3.3}, "agreement": "The 5 methods agree in sign, and span 1.9, or 44% of ωB97M-V's value. They share the structures and the model of the water, whose errors aren't in that spread.", "in_another_continuum": {"ωB97M-V in C-PCM": 7.3}}], "free_energy's_parts_kJ_per_mol": {"ωB97M-V energy in a vacuum": -235.7, "ωB97M-V SMD solvation": 126.3, "B3LYP-D4 nuclear motion, with spin and symmetry": 85.1, "total with no outer waters": -24.3, "ωB97M-V change to the model with outer waters": 34.6, "total with 12 outer waters": 10.2}, "species": [{"species": "[SiO₂(C₂H₃O₂)(OH)]²⁻", "spin": "singlet", "coordination_number": 4, "shape": "tetrahedral", "bonds_to_the_centre": [{"donor": "carboxyl O of C₂H₃O₂", "B3LYP-D4_lengths_Å": [1.784], "ωB97M-V_bond_orders": [0.47]}, {"donor": "O", "B3LYP-D4_lengths_Å": [1.582, 1.585], "ωB97M-V_bond_orders": [1.03, 1.03]}, {"donor": "OH", "B3LYP-D4_lengths_Å": [1.694], "ωB97M-V_bond_orders": [0.63]}], "ωB97M-V_charges_e": {"Si": 1.77, "C₂H₃O₂": -0.67, "O, on average": -1.27, "OH": -0.56}, "most_positive_proton": {"on": "O", "ωB97M-V_charge_e": 0.398, "B3LYP-D4_bond_length_Å": 0.968}, "ωB97M-V_levels_eV": {"highest filled": -8.86, "lowest empty": 0.959}, "ωB97M-V_dipole_D": 6.48, "ωB97M-V_SMD_solvation_energy_kJ_per_mol": -928.2, "CCSD_T1_diagnostic": 0.0167, "B3LYP-D4_zero_point_energy_kJ_per_mol": 189.1, "symmetry_number": 1, "searched": {"relaxations by the learned potential": 528, "constitutions ranked by DFT": 16, "forms that DFT began to relax": 9}, "its_clusters_with_outer_waters": [{"hydrogen_bonds_given_to_the_outer_waters": 1, "hydrogen_bonds_taken_from_them": 9, "ωB97M-V_charge_on_them_e": -0.71, "B3LYP-D4_bonds_to_the_centre_Å": {"carboxyl O of C₂H₃O₂": [1.737], "O": [1.592, 1.593], "OH": [1.664]}, "ωB97M-V_chemical_potential_less_that_with_no_outer_waters_kJ_per_mol": -85.1}]}, {"species": "C₂H₄O₂", "spin": "singlet", "the_ligands'_movable_protons_are_on": {"carboxyl O": 1}, "most_positive_proton": {"on": "O", "ωB97M-V_charge_e": 0.427, "B3LYP-D4_bond_length_Å": 0.976}, "ωB97M-V_most_negative_donor's_charge_e": -0.61, "ωB97M-V_levels_eV": {"highest filled": -10.77, "lowest empty": 0.988}, "ωB97M-V_dipole_D": 2.73, "ωB97M-V_SMD_solvation_energy_kJ_per_mol": -27.4, "CCSD_T1_diagnostic": 0.0145, "B3LYP-D4_zero_point_energy_kJ_per_mol": 159.4, "symmetry_number": 1, "searched": {"relaxations by the learned potential": 132, "constitutions ranked by DFT": 1, "forms that DFT began to relax": 3}, "its_clusters_with_outer_waters": [{"hydrogen_bonds_given_to_the_outer_waters": 1, "hydrogen_bonds_taken_from_them": 2, "ωB97M-V_charge_on_them_e": 0.03, "ωB97M-V_chemical_potential_less_that_with_no_outer_waters_kJ_per_mol": 9.3}, {"hydrogen_bonds_given_to_the_outer_waters": 1, "hydrogen_bonds_taken_from_them": 3, "ωB97M-V_charge_on_them_e": -0.03, "ωB97M-V_chemical_potential_less_that_with_no_outer_waters_kJ_per_mol": 13.1}, {"hydrogen_bonds_given_to_the_outer_waters": 1, "hydrogen_bonds_taken_from_them": 2, "ωB97M-V_charge_on_them_e": 0.03, "ωB97M-V_chemical_potential_less_that_with_no_outer_waters_kJ_per_mol": 9.5}]}, {"species": "[Si(C₂H₃O₂)₂(OH)₄]²⁻", "spin": "singlet", "coordination_number": 6, "shape": "octahedral", "opposite_each_other": ["OH and OH", "OH and carboxyl O of C₂H₃O₂", "OH and carboxyl O of C₂H₃O₂"], "bonds_to_the_centre": [{"donor": "carboxyl O of C₂H₃O₂", "B3LYP-D4_lengths_Å": [1.996, 2.008], "ωB97M-V_bond_orders": [0.36, 0.35]}, {"donor": "OH", "B3LYP-D4_lengths_Å": [1.721, 1.74, 1.748, 1.749], "ωB97M-V_bond_orders": [0.62, 0.61, 0.58, 0.58]}], "ωB97M-V_charges_e": {"Si": 1.8, "C₂H₃O₂, on average": -0.68, "OH, on average": -0.61}, "most_positive_proton": {"on": "O", "ωB97M-V_charge_e": 0.376, "B3LYP-D4_bond_length_Å": 0.966}, "ωB97M-V_levels_eV": {"highest filled": -9.628, "lowest empty": 0.963}, "ωB97M-V_dipole_D": 10.2, "ωB97M-V_SMD_solvation_energy_kJ_per_mol": -860.1, "CCSD_T1_diagnostic": 0.0155, "B3LYP-D4_zero_point_energy_kJ_per_mol": 417.5, "symmetry_number": 2, "searched": {"relaxations by the learned potential": 220, "constitutions ranked by DFT": 7, "forms that DFT began to relax": 9}, "B3LYP-D4_harmonic_wavenumbers_cm⁻¹": "25 42 52 59 75 82 122 129 173 190 214 224 264 268 286 336 356 378 386 398 406 503 504 571 578 583 620 633 639 650 675 681 750 900 937 944 953 1023 1025 1043 1044 1124 1137 1341 1344 1406 1407 1418 1423 1442 1453 1580 1588 3041 3041 3124 3124 3157 3158 3542 3561 3830 3835", "B3LYP-D4_atoms_Å": "Si 0.000 0.000 0.000; O 1.045 -1.228 1.177; C 2.302 -1.350 1.395; C 2.704 -2.564 2.207; O 3.178 -0.564 0.965; H 2.002 -2.725 3.037; H 2.652 -3.449 1.552; H 3.729 -2.468 2.588; O 0.586 -3.029 -1.380; C 1.269 -2.067 -1.804; C 2.384 -2.310 -2.800; O 1.115 -0.849 -1.438; H 3.348 -2.210 -2.273; H 2.363 -1.548 -3.593; H 2.319 -3.314 -3.237; O -1.124 -1.321 -0.130; O -0.803 0.958 -1.223; O -0.812 0.631 1.414; O 1.259 1.169 0.101; H -0.688 -2.110 -0.509; H -1.616 0.512 -1.495; H -1.567 0.072 1.641; H 2.102 0.744 0.354", "its_clusters_with_outer_waters": [{"hydrogen_bonds_given_to_the_outer_waters": 2, "hydrogen_bonds_taken_from_them": 8, "ωB97M-V_charge_on_them_e": -0.58, "B3LYP-D4_bonds_to_the_centre_Å": {"carboxyl O of C₂H₃O₂": [1.948, 1.961], "OH": [1.724, 1.742, 1.75, 1.756]}, "ωB97M-V_chemical_potential_less_that_with_no_outer_waters_kJ_per_mol": -30.8}], "the_first_cluster's_B3LYP-D4_atoms_Å": "Si 0.000 0.000 0.000; O 0.896 -1.063 1.383; C 2.125 -1.096 1.780; C 2.451 -2.169 2.791; O 3.003 -0.303 1.386; H 1.938 -1.935 3.736; H 2.073 -3.142 2.445; H 3.531 -2.224 2.970; O 0.906 -3.041 -0.980; C 1.557 -2.073 -1.444; C 2.765 -2.307 -2.317; O 1.278 -0.845 -1.203; H 3.665 -2.179 -1.694; H 2.809 -1.561 -3.122; H 2.768 -3.322 -2.733; O -1.053 -1.376 -0.176; O -0.686 0.852 -1.374; O -1.026 0.695 1.236; O 1.182 1.242 0.182; H -0.536 -2.182 -0.379; H -1.371 0.337 -1.829; H -1.797 0.139 1.464; H 2.013 0.880 0.555; O -0.971 -2.403 2.969; H -0.718 -2.005 3.834; H -0.336 -1.996 2.337; O -2.881 -1.117 -2.084; H -2.260 -1.288 -1.321; H -3.671 -0.729 -1.680; O -0.063 1.214 3.710; H 0.703 1.823 3.631; H -0.352 1.017 2.780; O -1.862 3.269 1.274; H -1.587 2.313 1.290; H -1.989 3.433 0.313; O 0.726 4.618 -1.616; H 1.002 5.538 -1.742; H 0.865 4.414 -0.655; O -3.157 -0.933 2.244; H -2.422 -1.520 2.562; H -3.487 -0.495 3.043; O -0.159 -0.999 5.237; H -0.861 -0.833 5.884; H -0.083 -0.155 4.716; O 2.032 3.048 3.353; H 1.984 3.782 3.982; H 1.655 3.406 2.509; O -1.807 3.343 -1.521; H -1.412 2.436 -1.453; H -1.027 3.919 -1.658; O 0.880 3.716 0.956; H -0.079 3.742 1.179; H 0.997 2.763 0.647; O 1.589 -5.659 -1.337; H 1.356 -4.700 -1.257; H 1.320 -5.903 -2.234; O 1.074 2.154 -3.043; H 1.051 3.043 -2.638; H 0.477 1.623 -2.461"}], "run_times": ["a search by a learned potential (OrbMol-v2, with a cheap continuum), with single points by B3LYP-D4 in C-PCM water in PySCF, 3 runs (3 to 18 atoms): 18 to 199 s each on 8 vCPUs (AMD EPYC).", "relaxation of the likeliest forms by B3LYP-D4 in C-PCM water, in PySCF, 2 runs (18 to 23 atoms): 324 to 619 s each on 8 vCPUs (AMD EPYC).", "a search by a learned potential (OrbMol-v2, with a cheap continuum), with single points and forces by B3LYP-D4 in C-PCM water in PySCF, 2 runs (18 atoms): 147 to 224 s each on 8 vCPUs (Intel Xeon).", "relaxation of the likeliest forms by B3LYP-D4 in C-PCM water, in PySCF, 2 runs (3 to 8 atoms): 17 to 38 s each on 4 vCPUs (AMD EPYC).", "vibrations by B3LYP-D4 in C-PCM water, in PySCF, 3 runs (3 to 12 atoms): 5 to 254 s each on 4 vCPUs (AMD EPYC, Intel Xeon).", "def2-TZVPD single points in PySCF, in four functionals in SMD water, and in ωB97M-V also in C-PCM and a vacuum, 9 runs (3 to 23 atoms): 11 to 1,132 s each on 4 vCPUs (AMD EPYC, Intel Xeon).", "a search for forms with more bound waters by a learned potential (OrbMol-v2, with a cheap continuum), with single points by B3LYP-D4 in C-PCM water in PySCF (18 atoms): 152 s on 8 vCPUs (AMD EPYC).", "a search of outer waters by a learned potential (OrbMol-v2, with a cheap continuum), 5 runs (44 to 59 atoms): 544 to 1,453 s each on 32 vCPUs (AMD EPYC, Intel Xeon).", "relaxation with outer waters by B3LYP-D4 in C-PCM water, in PySCF, 5 runs (44 to 59 atoms): 288 to 1,337 s each on 16 vCPUs (AMD EPYC).", "vibrations with outer waters by B3LYP-D4 in C-PCM water, in PySCF, 8 runs (44 to 59 atoms): 1,165 to 3,061 s each on 32 vCPUs (AMD EPYC, Intel Xeon).", "def2-TZVPD single points in PySCF, in three functionals in SMD water (48 atoms): 758 s on 16 vCPUs (AMD EPYC).", "def2-TZVPD single points in PySCF, in three functionals in SMD water, 3 runs (44 atoms): 1,020 to 1,484 s each on 8 vCPUs (AMD EPYC, Intel Xeon).", "a search by a learned potential (OrbMol-v2, with a cheap continuum), with single points and forces by B3LYP-D4 in C-PCM water in PySCF (23 atoms): 460 s on 16 vCPUs (AMD EPYC).", "vibrations by B3LYP-D4 in C-PCM water, in PySCF (23 atoms): 643 s on 16 vCPUs (Intel Xeon).", "def2-TZVPD single points in PySCF, in three functionals in SMD water (59 atoms): 986 s on 32 vCPUs (AMD EPYC)."]}